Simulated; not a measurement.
{"formula": "NiPt", "space_group": "I4_1/amd", "property": "orbital make-up of the electronic states", "method": {"name": "r²SCAN, with Löwdin's projections of the states", "program": "our DFT code", "known_error": "In our tests on 61 crystals, our DFT code and VASP agreed within 0.05 eV on a centre and 1 point on a share nine times in ten, but another choice of orbitals often changes a share by 10 to 60% of itself, and typically moves a centre by 0.1 eV, or by 0.3 for an early metal's d and 0.7 for a metal's p."}, "notes": ["Our DFT code projects the states on free atoms' orbitals, made orthogonal by Löwdin's method, and our own script averages over energy, so counts and shares are approximate.", "A shell's centre is the mean energy of the middle 80% of its filled states, over all its element's atoms, and its marks are the means around their 10% and 90% points. Its count includes its share of the bonds, so a formally empty shell has one too.", "Energies are from the Fermi level, and states are counted down to −12 eV. A shell may have gaps between its marks, so its centre is a mean and needn't be a level. Weight in a distant band can pull a mark far out, and the centre too.", "Densities of states are of both spins, and are converged to about 5%, except beside narrow peaks and in dips. Those at the Fermi level are averaged over about 0.1 eV, so beside a steep edge they take in its tail.", "The rest of the states lies in shells that aren't named, such as most elements' outer s, or in no orbital, as between the atoms. Most metals' empty p shells aren't projected on, so their neighbours' counts and shares take in part of that weight.", "These states are calculated without spin–orbit coupling, which would split Pt 5d.", "The remaining notes are on the crystal's structure and ground state.", "r²SCAN can give a metal moments that are too large, or that the real one lacks, and can choose the wrong order."], "caution": "The crystal's structure or ground state is in some doubt; see the notes after the results.", "structure": {"origin_choice": 2, "cell": {"a": 3.712, "c": 7.631}, "sites": [["Ni", "4a", 0, 0.75, 0.125], ["Pt", "4b", 0, 0.25, 0.375]], "relaxed_in": "r²SCAN", "starting_structure": "a calculated one from the Alexandria database"}, "values": {"filled_shells": {"Ni 3d": {"electrons_per_atom": 8.7, "centre_eV": -2.08, "lower_mark_eV": -4.3, "upper_mark_eV": -0.6}, "Pt 5d": {"electrons_per_atom": 9.0, "centre_eV": -3.87, "lower_mark_eV": -6.1, "upper_mark_eV": -1.0}}, "states_at_the_fermi_level_per_eV_per_atom": 1.05, "mean_states_per_eV_per_atom_in_ranges_from_the_fermi_level": {"−1.5 to 0 eV": 1.51, "−0.3 to 0 eV": 0.93, "0 to 0.3 eV": 1.22, "0 to 1.5 eV": 0.64}, "shares_at_the_fermi_level_percent": {"Ni 3d": 61, "Pt 5d": 32, "the rest": 7}, "states_at_the_fermi_level_per_eV_per_atom_of_its_element": {"Ni 3d": 1.28, "Pt 5d": 0.67}}, "ground_state": {"method": "r²SCAN", "program": "our DFT code", "energy_above_hull_meV_per_atom": 39, "magnetic_order": "ferromagnetic"}, "notes_on_the_results": {"notes": ["Within 1.5 eV of the Fermi level the density of states, per eV and atom and averaged over about 0.1 eV, is highest (2.24) at the lower end of that range. Within 1.5 eV of the Fermi level it is lowest (0.28) at the upper end of that range.", "The remaining notes are on the crystal's structure and ground state.", "The crystal lies 39 meV per atom above another structure of this formula, one from the Materials Project in space group P4/mmm."]}, "run_times": {"this_property": ["Our DFT code, r²SCAN single point with density of states (4 atoms, 11×11×11 k-mesh, 20×20×20 k-mesh for the density of states, spin-polarised): 25 s on 16 vCPUs (AMD EPYC)."]}}